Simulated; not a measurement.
{"reaction": "La(iPrCp)3 + HF → La(iPrCp)2F + iPrCpH", "what": "Exchange of iPrCp in tris(isopropylcyclopentadienyl)lanthanum with HF, in the gas", "ligands": {"iPrCp": "isopropylcyclopentadienyl"}, "about": "Each species is calculated as one uncharged molecule in vacuum, in its lowest form found, whatever its form in a real solid, liquid or vapour. Molecules are chosen to fill series, and some have never been made.", "series": ["Exchange of X in LaX3 with HF, in the gas", "Exchange of iPrCp in La(iPrCp)3 with a co-reactant, in the gas"], "method": {"program": "The DFT code, in Gaussian basis sets, with all electrons and scalar relativity (X2C).", "structures": "Shapes, conformers and spins were searched with the learned potential OrbMol-v2. The lowest few of each spin were then relaxed in PBE0-D3(BJ), which also gave the harmonic vibrations. That used x2c-TZVPPall on C and H, and the energies' basis on other atoms.", "energies": "Single points on those structures, each with a search for lower electronic states, in x2c-TZVPPall (quadruple zeta from K on) with added diffuse functions, and with no counterpoise correction. Open shells are unrestricted, and so is a singlet where that lowers it. Each species has the spin that is lowest in ωB97M-V, which is the main method. ωB97M(2) is a double hybrid.", "thermal_terms": "An ideal gas at 1 bar, of rigid rotors with PBE0-D3(BJ)'s unscaled harmonic vibrations. The entropy of modes under about 100 cm⁻¹ is damped by Grimme's formula. Only one conformer counts, so entropies and free energies of floppy molecules are rough. All the methods share these terms, and the spin–orbit shift.", "charges_and_bond_orders": "Intrinsic charges and spin populations come from the DFT code's own form of intrinsic atomic orbitals, and bond orders are Wiberg–Mayer indices in similar orbitals.", "spin_orbit_coupling": "Its shift is that of self-consistent two-component PBE0, in a triple-zeta basis with spin–orbit core potentials on heavy atoms. A light degenerate radical has its first-order lowering instead, and a free F, Cl or Br atom has its hydride's shift plus that lowering (an atom's from the DFT code's built-in PBE atom)."}, "check_against_measurements": "This reaction counts as unchecked, as the check had too few cases like it. On 30 measured exchange enthalpies (nearly all the mean, per ligand, of replacing all of a centre's halides, methyls or hydrides with HF or water), ωB97M-V is off by a mean of 5 kJ/mol (11%), and passes the marks that were set beforehand.", "check_of_the_search": "Of 139 random reactions that were searched again, with 2.5 times the effort and other random starts, 0 of 263 species and 2 of 32 saddles came out over 4 kJ/mol lower. The largest fall in a barrier was 41 kJ/mol (13%). The reaction enthalpies moved by a mean of 0.1 kJ/mol (0.04%). That leaves out 1 whose repeat hadn't ended.", "products_less_reactants": {"enthalpy_at_298_K_kJ_per_mol": {"ωB97M-V": -8.5, "PBE0-D3(BJ)": -11.2, "r²SCAN-D4": -23.3, "ωB97M(2)": -3.8}, "agreement": "The 4 values leave its sign open, as at least one is within 4 kJ/mol of zero. They span 19 kJ/mol, or 230% of ωB97M-V's.", "its_parts_kJ_per_mol": {"ωB97M-V electronic energy": -7.9, "spin–orbit shift": -0.1, "PBE0-D3(BJ) zero-point energy": 3.4, "heating to 298 K": -3.9}, "PBE0-D3(BJ)_entropy_at_298_K_J_per_mol_K": 71, "ωB97M-V_Gibbs_energy_at_1_bar_kJ_per_mol": {"298 K": -29, "500 K": -44, "700 K": -58}, "D3(BJ)_dispersion's_part_of_PBE0's_value_kJ_per_mol": 33.5}, "barrier": {"path": "One step, in the reactant's spin, in which one molecule of the co-reactant binds to the centre, and passes a hydrogen to the leaving ligand's donor atom. No other mechanism was searched, and one may be faster. Any complex of the two reactants isn't calculated here. Where a Lewis acid meets a base such as NH3 or H2O, the barrier from their complex can be higher by 100 kJ/mol or more.", "search": "It's the lowest found in 48 tries with the learned potential OrbMol-v2, refined in PBE0-D3(BJ). Only the potential's own saddle, which lies close by, was followed downhill to both sides.", "check_against_measurements": "This kind of step is unchecked, as the check had no such case. A check on 9 measured activation energies (of β-hydride elimination from alkyls of B, Al and Ga, and of the decay of SiH4, Si2H6 and GeH4) missed its marks, as only 5 gave a saddle in PBE0. With ωB97M-V added for such saddles, 9 of the same cases give one, and ωB97M-V is off by a mean of 10 kJ/mol (6.3%), and most on Si2H6, whose saddle lies under its products. Its changes between like molecules are 83% off, and too few are clear for a verdict.", "notes": ["The saddle lies below the separate reactants, which first bind to each other.", "In enthalpy the saddle lies below the separate products, so parting those takes more than this barrier."], "from_the_separate_reactants_to_the_saddle_without_tunnelling": {"enthalpy_at_298_K_kJ_per_mol": {"ωB97M-V": -17.5, "PBE0-D3(BJ)": -23.2, "r²SCAN-D4": -40.1, "ωB97M(2)": -14.4}, "agreement": "The 4 values agree on its sign. They span 26 kJ/mol, or 147% of ωB97M-V's.", "its_parts_kJ_per_mol": {"ωB97M-V electronic energy": -9.1, "spin–orbit shift": 0.0, "PBE0-D3(BJ) zero-point energy": -4.5, "heating to 298 K": -3.9}, "PBE0-D3(BJ)_entropy_at_298_K_J_per_mol_K": -140, "ωB97M-V_Gibbs_energy_at_1_bar_kJ_per_mol": {"298 K": 24, "500 K": 54, "700 K": 84}, "D3(BJ)_dispersion's_part_of_PBE0's_value_kJ_per_mol": -2.5}, "saddle_in_PBE0-D3(BJ)": {"imaginary_wavenumber_cm⁻¹": 971, "breaking": [{"bond": "F–H", "length_Å": 1.193, "order": 0.34}, {"bond": "La–C", "length_Å": 3.091, "order": 0.08}], "forming": [{"bond": "C–H", "length_Å": 1.378, "order": 0.41}, {"bond": "La–F", "length_Å": 2.413, "order": 0.35}], "moving_hydrogen's_intrinsic_charge_e": 0.34, "centre's_intrinsic_charge_e": 1.17, "atoms_Å": "La 0.000 0.000 0.000; C -0.245 1.663 2.226; C -0.332 0.365 2.775; C -1.529 -0.249 3.444; C -2.792 -0.132 2.597; C -1.753 0.366 4.823; C 0.945 -0.224 2.654; C 1.810 0.699 2.036; C 1.073 1.868 1.773; H -1.045 2.387 2.176; H -1.313 -1.313 3.586; H -3.042 0.915 2.412; H -2.682 -0.624 1.625; H -3.646 -0.594 3.096; H -1.980 1.431 4.734; H -2.587 -0.117 5.339; H -0.860 0.268 5.442; H 1.208 -1.215 2.993; H 2.853 0.541 1.804; H 1.453 2.768 1.311; C 0.737 -2.819 -1.032; C 0.630 -3.052 0.393; C 1.720 -3.565 1.283; C 1.822 -5.085 1.146; C 3.070 -2.913 1.016; C -0.678 -2.804 0.760; C -1.443 -2.499 -0.412; C -0.600 -2.538 -1.500; H 1.453 -3.356 -1.651; H 1.428 -3.348 2.316; H 2.575 -5.482 1.831; H 0.868 -5.567 1.364; H 2.114 -5.361 0.130; H 3.027 -1.831 1.134; H 3.824 -3.305 1.701; H 3.410 -3.118 -0.002; H -1.065 -2.863 1.768; H -2.502 -2.277 -0.436; H -0.874 -2.353 -2.528; C -0.732 2.472 -1.063; C -0.078 1.835 -2.137; C 1.204 2.247 -2.803; C 2.229 2.803 -1.825; C 0.917 3.257 -3.914; C -0.903 0.766 -2.549; C -2.057 0.749 -1.743; C -1.950 1.803 -0.817; H -0.372 3.335 -0.523; H 1.633 1.351 -3.263; H 1.847 3.692 -1.316; H 3.142 3.093 -2.350; H 2.504 2.065 -1.069; H 0.200 2.858 -4.632; H 0.494 4.174 -3.496; H 1.833 3.518 -4.449; H -0.678 0.086 -3.359; H -2.881 0.054 -1.825; H -2.680 2.068 -0.066; F 2.016 -0.600 -1.183; H 1.482 -1.667 -1.160"}}, "rates": {"method": "Transition-state theory for this one path, with no tunnelling or recrossing, for a free precursor molecule in 100 Pa of the co-reactant. It's capped where the step or its reverse would outrun the collisions of hard spheres 5 Å across. Where the two bind by over about 90 kJ/mol, most of the precursor can be held as their complex, and reacts more slowly than this. It's the forward rate alone, in the high-pressure limit, so a small molecule at a reactor's pressure can be far slower, and a surface far faster. The rates aren't checked against measurements, and an error of 10 kJ/mol changes one 8-fold at 300 °C. The methods share their entropies, whose error can be tenfold too, and isn't in the spread.", "200 °C": {"log10_of_the_rate_per_s": {"ωB97M-V": 4.5, "PBE0-D3(BJ)": 5.1, "r²SCAN-D4": 6.9, "ωB97M(2)": 4.1}, "spread_across_methods_in_powers_of_ten": 2.8, "at the cap that the reactants' meeting sets": ["r²SCAN-D4"], "in_ωB97M-V": {"set_by": "the saddle", "ΔH_kJ_per_mol": -18, "log10_of_the_prefactor_of_exp(−ΔH/RT)_per_s": 2.5}}, "300 °C": {"log10_of_the_rate_per_s": {"ωB97M-V": 4.2, "PBE0-D3(BJ)": 4.7, "r²SCAN-D4": 6.2, "ωB97M(2)": 3.9}, "spread_across_methods_in_powers_of_ten": 2.3, "in_ωB97M-V": {"set_by": "the saddle", "ΔH_kJ_per_mol": -18, "log10_of_the_prefactor_of_exp(−ΔH/RT)_per_s": 2.5}}, "400 °C": {"log10_of_the_rate_per_s": {"ωB97M-V": 3.9, "PBE0-D3(BJ)": 4.4, "r²SCAN-D4": 5.7, "ωB97M(2)": 3.7}, "spread_across_methods_in_powers_of_ten": 2.0, "in_ωB97M-V": {"set_by": "the saddle", "ΔH_kJ_per_mol": -18, "log10_of_the_prefactor_of_exp(−ΔH/RT)_per_s": 2.6}}}, "species": [{"species": "La(iPrCp)3", "name": "tris(isopropylcyclopentadienyl)lanthanum", "formula": "C24H33La", "spin": "singlet", "starts_relaxed": {"by the learned potential": 48, "by DFT, until clearly higher": 2}, "in_PBE0-D3(BJ)": {"bonds_to_the_centre": [{"ligand": "iPrCp", "count": 2, "binds": "by 5 of its 5 possible donor atoms", "distances_Å": {"La–C": [2.804, 2.811, 2.815, 2.819, 2.827]}, "sum_of_those_bonds'_orders": 1.04, "ligand's_intrinsic_charge_e": -0.35}, {"ligand": "iPrCp", "count": 1, "binds": "by 5 of its 5 possible donor atoms", "distances_Å": {"La–C": [2.791, 2.793, 2.83, 2.839, 2.87]}, "sum_of_those_bonds'_orders": 1.04, "ligand's_intrinsic_charge_e": -0.37}], "angles_degrees": {"iPrCp–La–iPrCp": [119, 120]}, "centre's_charge_e": {"intrinsic": 1.09, "Bader": 1.86}, "dipole_moment_D": 1.25, "highest_filled_level_eV": -5.75, "orbital_gap_eV": 4.95, "zero_point_energy_kJ_per_mol": 1322.6, "entropy_at_298_K_J_per_mol_K": 730, "strongest_harmonic_infrared_bands_[cm⁻¹,km/mol]": [[779, 399], [3039, 95], [3110, 68], [3118, 160], [3131, 53]], "atoms_Å": "La 0.000 0.000 0.000; C -0.233 2.168 1.763; C 0.339 1.145 2.553; C -0.385 0.378 3.626; C 0.561 -0.342 4.573; C -1.363 -0.612 2.997; C 1.654 0.945 2.089; C 1.887 1.827 1.014; C 0.720 2.591 0.819; H -1.232 2.565 1.879; H -0.970 1.097 4.210; H 1.137 -1.105 4.043; H 1.267 0.352 5.031; H 0.007 -0.844 5.369; H -0.816 -1.389 2.447; H -1.959 -1.138 3.747; H -2.064 -0.113 2.320; H 2.366 0.237 2.485; H 2.814 1.929 0.469; H 0.587 3.375 0.088; C 1.666 -2.163 0.745; C 0.525 -2.813 0.221; C -0.365 -3.755 0.982; C -1.835 -3.629 0.605; C 0.111 -5.195 0.793; C 0.492 -2.543 -1.163; C 1.601 -1.736 -1.487; C 2.333 -1.506 -0.305; H 1.984 -2.200 1.777; H -0.265 -3.517 2.047; H -2.445 -4.325 1.183; H -2.220 -2.622 0.782; H -1.986 -3.858 -0.453; H 1.157 -5.301 1.081; H -0.486 -5.887 1.393; H 0.023 -5.489 -0.256; H -0.249 -2.900 -1.862; H 1.857 -1.376 -2.474; H 3.243 -0.929 -0.220; C -2.025 1.684 -1.046; C -1.180 1.402 -2.137; C -0.320 2.391 -2.873; C -0.901 2.701 -4.250; C 1.125 1.920 -2.995; C -1.349 0.033 -2.453; C -2.282 -0.519 -1.559; C -2.695 0.502 -0.678; H -2.129 2.650 -0.574; H -0.325 3.319 -2.290; H -0.909 1.802 -4.872; H -0.309 3.462 -4.764; H -1.928 3.058 -4.169; H 1.588 1.769 -2.014; H 1.184 0.979 -3.546; H 1.736 2.654 -3.525; H -0.856 -0.499 -3.254; H -2.629 -1.542 -1.554; H -3.428 0.405 0.111"}}, {"species": "HF", "name": "hydrogen fluoride", "formula": "HF", "smiles": "F", "spin": "singlet"}, {"species": "La(iPrCp)2F", "name": "fluorobis(isopropylcyclopentadienyl)lanthanum", "formula": "C16H22FLa", "spin": "singlet", "starts_relaxed": {"by the learned potential": 32, "by DFT, until clearly higher": 2}, "in_PBE0-D3(BJ)": {"bonds_to_the_centre": [{"ligand": "iPrCp", "count": 2, "binds": "by 5 of its 5 possible donor atoms", "distances_Å": {"La–C": [2.788, 2.797, 2.805, 2.818, 2.821]}, "sum_of_those_bonds'_orders": 1.03, "ligand's_intrinsic_charge_e": -0.35}, {"ligand": "F", "count": 1, "distances_Å": {"La–F": 2.13}, "bond_order": 0.84, "relaxed_force_constant_N_per_m": 220, "ligand's_intrinsic_charge_e": -0.52}], "angles_degrees": {"F–La–iPrCp": [117], "iPrCp–La–iPrCp": [126]}, "centre's_charge_e": {"intrinsic": 1.23, "Bader": 2.0}, "dipole_moment_D": 1.29, "highest_filled_level_eV": -6.27, "orbital_gap_eV": 5.71, "zero_point_energy_kJ_per_mol": 884.5, "entropy_at_298_K_J_per_mol_K": 604, "strongest_harmonic_infrared_bands_[cm⁻¹,km/mol]": [[478, 131], [785, 196], [3044, 60], [3105, 51], [3115, 95]], "atoms_Å": "La 0.000 0.000 0.000; C -1.125 -2.374 0.960; C -1.407 -1.408 1.952; C -0.719 -1.303 3.287; C 0.614 -0.566 3.148; C -1.588 -0.634 4.340; C -2.366 -0.521 1.414; C -2.661 -0.930 0.099; C -1.894 -2.079 -0.181; H -0.429 -3.195 1.062; H -0.497 -2.322 3.622; H 1.151 -0.514 4.097; H 0.451 0.477 2.838; H 1.284 -1.062 2.436; H -1.087 -0.627 5.310; H -2.542 -1.151 4.449; H -1.798 0.404 4.072; H -2.804 0.326 1.921; H -3.383 -0.469 -0.561; H -1.916 -2.653 -1.097; C -1.276 2.466 -0.399; C -0.363 2.341 -1.469; C -0.682 2.026 -2.907; C -0.560 0.523 -3.167; C -2.057 2.525 -3.322; C 0.938 2.465 -0.930; C 0.827 2.655 0.460; C -0.544 2.652 0.790; H -2.353 2.430 -0.475; H 0.067 2.528 -3.527; H -1.314 -0.034 -2.592; H 0.440 0.146 -2.925; H -0.742 0.275 -4.215; H -2.845 2.015 -2.760; H -2.158 3.596 -3.142; H -2.235 2.334 -4.382; H 1.860 2.416 -1.493; H 1.648 2.807 1.146; H -0.964 2.812 1.773; F 1.828 -0.975 -0.495"}}, {"species": "iPrCpH", "name": "1-isopropylcyclopentadiene", "formula": "C8H12", "smiles": "CC(C)C1=CC=CC1", "spin": "singlet"}], "run_times": ["search over shapes, conformers and spins, with the learned potential OrbMol-v2, 4 runs (2 to 58 atoms): 10 to 991 s each on 4 vCPUs (AMD EPYC).", "PBE0-D3(BJ) relaxations and vibrations, in the DFT code (58 atoms): 1,381 s on 32 vCPUs (AMD EPYC).", "single points in four functionals, with PBE0's charges and bond orders, in the DFT code, 2 runs (58 to 60 atoms): 536 to 795 s each on 32 vCPUs (AMD EPYC).", "PBE0-D3(BJ) relaxations and vibrations, in the DFT code (2 atoms): 4 s on 4 vCPUs (AMD EPYC).", "single points in four functionals, with PBE0's charges and bond orders, in the DFT code (2 atoms): 9 s on 4 vCPUs (AMD EPYC).", "PBE0-D3(BJ) relaxations and vibrations, in the DFT code (40 atoms): 1,009 s on 16 vCPUs (AMD EPYC).", "single points in four functionals, with PBE0's charges and bond orders, in the DFT code (40 atoms): 411 s on 16 vCPUs (AMD EPYC).", "PBE0-D3(BJ) relaxations and vibrations, in the DFT code (20 atoms): 41 s on 8 vCPUs (AMD EPYC).", "single points in four functionals, with PBE0's charges and bond orders, in the DFT code (20 atoms): 46 s on 8 vCPUs (AMD EPYC).", "PBE0 single points without and with spin–orbit coupling, in the DFT code, 2 runs (58 to 60 atoms): 45 to 62 s each on 32 vCPUs (AMD EPYC).", "PBE0 single points without and with spin–orbit coupling, in the DFT code (2 atoms): 3 s on 4 vCPUs (AMD EPYC).", "PBE0 single points without and with spin–orbit coupling, in the DFT code (40 atoms): 44 s on 16 vCPUs (AMD EPYC).", "PBE0 single points without and with spin–orbit coupling, in the DFT code (20 atoms): 9 s on 8 vCPUs (AMD EPYC).", "search for the saddle point, with the learned potential OrbMol-v2 (60 atoms): 5,394 s on 4 vCPUs (AMD EPYC).", "PBE0-D3(BJ) saddle search and vibrations, in the DFT code (60 atoms): 1,308 s on 32 vCPUs (AMD EPYC)."]}